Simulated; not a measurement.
{"formula": "CuSbS2", "space_group": "Pnma", "property": "the optical frequencies, with the atoms that move in each", "method": {"name": "lattice dynamics at Γ, starting from the crystal as relaxed in PBE0", "program": "our DFT code", "run_in": "PBE0", "as_run": ["Our DFT code calculated the vibrations at Γ by perturbation theory in PBE0, for the relaxed crystal. The force constants come from a coarser k-mesh than usual, and are corrected by the change that r²SCAN shows between the two."], "in_general": "The harmonic frequencies at the zone centre of the primitive cell are calculated in the ground state's own method and magnetic order, for a metal or an insulator. They leave out the longitudinal shift, anharmonicity and the rest of the zone, so they can't show that a crystal is stable. Against 15 or more crystals' measurements, r²SCAN's and HSE06's highest frequency was typically 2 or 3% off, more if soft. Our DFT code gives the force constants, or VASP the forces on displaced atoms, from which our own scripts take them. The scripts impose the crystal's symmetry and the acoustic sum rule, and find the modes."}, "notes": ["Our DFT code calculated the vibrations at Γ by perturbation theory in PBE0, for the relaxed crystal. The force constants come from a coarser k-mesh than usual, and are corrected by the change that r²SCAN shows between the two."], "structure": {"cell": {"a": 6.066, "b": 3.803, "c": 14.611}, "sites": [["Cu", "4c", 0.25, 0.25, 0.172], ["Sb", "4c", 0.2684, 0.25, 0.9338], ["S", "4c", 0.1318, 0.25, 0.3238], ["S", "4c", 0.376, 0.25, 0.5956]], "relaxed_in": "PBE0", "starting_structure": "a measured one from the Crystallography Open Database"}, "values": {"lowest_optical_vibration_at_Γ_in_cm⁻¹": 35, "highest_vibration_at_Γ_without_the_longitudinal_shift_in_cm⁻¹": 352}, "notes_on_the_results": {"notes": ["Optical vibrations at Γ in cm⁻¹, each with the element that has the largest share of its kinetic energy: 35 (73% Sb), 41 (78% Sb), 44 (61% Sb), 46 (84% Sb), 48 (49% Cu), 57 (64% Sb), 66 (50% Cu), 68 (70% Cu), 68 (78% Cu), 72 (52% Sb), 73 (77% Cu), 76 (45% Cu), 87 (60% Cu), 101 (56% Sb), 101 (62% Sb), 123 (73% Cu), 127 (75% Cu), 128 (72% Cu), 131 (71% Cu), 140 (43% Cu), 141 (51% Cu), 167 (63% S), 173 (76% S), 174 (93% S), 186 (83% S), 204 (72% S), 216 (88% S), 217 (82% S), 232 (86% S), 238 (91% S), 242 (82% S), 246 (83% S), 248 (83% S), 250 (92% S), 254 (84% S), 272 (89% S), 274 (89% S), 310 (87% S), 318 (86% S), 332 (85% S), 333 (88% S), 346 (89% S), 346 (84% S), 347 (89% S), 352 (86% S). In a polar crystal these are the transverse frequencies.", "Each element's frequency in cm⁻¹, if one of its atoms moved in every primitive cell, all in step, with the other atoms held, as a root mean square over sites and directions: Cu 122, Sb 135 and S 250. That leaves out the forces between an atom and its own copies, the nearest 3.8 Å away, so an atom that moved alone could be far faster. The root mean square of all the frequencies at Γ, with the three acoustic ones as zero, is 199 cm⁻¹."]}, "run_times": {"this_calculation": ["Our DFT code, PBE0 DFPT Γ-point phonons with their ground state (16 atoms, 18 k-points): 21 min on 32 vCPUs (AMD EPYC).", "Our DFT code, r²SCAN DFPT Γ-point phonons with their ground state, 2 runs (16 atoms): 3.0 min (18 k-points) and 8.4 min (80 k-points) on 16 vCPUs (AMD EPYC).", "Together these used 14 vCPU-hours."]}}